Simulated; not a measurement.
{"material": "amorphous Si₃₅Ti₇Te₅₈ oxide", "nominal_atomic_percent": {"O": 66.67, "Si": 11.67, "Te": 19.33, "Ti": 2.33}, "how_its_cells_were_made": "The learned potential PET-MAD-S 1.6 cooled 6 melts of about 100 atoms (starting temperature 3500 to 3900 K) at 77 to 85 K/ps, with its pressure corrected to DFT's, to 45% of their starting temperature, and then to 300 K in a few ps. VASP, in r²SCAN+rVV10 without spin, then relaxed each glass's atoms and volume at 0 K. Springs kept the hot anions from pairing. So fast a quench leaves more disorder than a real glass has, and the composition may really crystallise or unmix.", "cells": 6, "density": {"method": "The volume that VASP's r²SCAN+rVV10 gave after the learned potential's quench.", "known_error": "It was 4% from the measured density (root mean square) in 45 oxide glasses and dense films.", "g_per_cm3": 4.4}, "thermal_conductivity": {"method": "Calculated by the harmonic theory of Allen and Feldman, in r²SCAN+rVV10 without spin, by our plane-wave PAW DFT code. That relaxed each cell's atoms again at its volume, to 0.003 eV/Å, and found its force constants by perturbation theory, at 500 eV and Γ. They were interpolated to 4×4×4 wavevectors, with the long-ranged forces of the Born charges. A mode's diffusivity sums its couplings to the others by the heat flux, and we gave that sum's delta function a Gaussian's standard deviation of 1.1 to 1.2 meV, which is four spacings of the lower half of the modes. The modes have Bose–Einstein statistics, and the structure is frozen at every temperature. Anharmonicity, the long free paths of sound waves, any electrons' heat and a film's interfaces are left out.", "known_error": "It usually reads low, and it failed its check on films. For about 55 bulk oxide glasses at room temperature, it gave a median 0.8 of the measured value, and 0.65 to 1.1 for eight in ten. About a quarter of those were measured as diffusivities, which we multiplied by our own heat capacities. For 19 oxide and nitride films the median was 0.8 too, but that range was 0.5 to 1.6, and it predicted the changes between one laboratory's films no better than assuming none. In–Zn and In–Ga–Zn oxides read 0.45 to 0.75, and no oxide of Hf or Zr could be checked. Other temperatures are nearly unchecked, and the cold values can be much lower still, as Si₃N₄'s was at 100 K.", "numerical_tests": "In tests on three to fourteen oxide cells each, other k-points, a higher cutoff or HSE06 moved the value at 300 K by under 2%. Twice the atoms moved Al₂O₃'s by 2%, and SiO₂'s by −1 ± 8%. VASP's force constants, with our own sum, agreed within 3% in two cells.", "cautions": ["Some of these results are doubtful; see the notes after them."], "at_300_k_w_per_m_k": 0.558, "its_standard_error_over_the_cells": 0.01, "by_cell_at_300_k_w_per_m_k": {"1": 0.555, "2": 0.558, "3": 0.521, "4": 0.546, "5": 0.57, "6": 0.596}, "thermal_diffusivity_at_300_k_mm2_per_s": 0.284, "by_temperature_w_per_m_k": {"100 K": 0.322, "150 K": 0.416, "200 K": 0.479, "250 K": 0.524, "300 K": 0.558, "400 K": 0.602, "500 K": 0.629, "600 K": 0.646}, "notes_on_the_results": {"cautions": ["In cell 6, some interpolated modes away from Γ are imaginary, and are left out."]}}, "minimum_thermal_conductivity": {"method": "Cahill and Pohl's formula, for comparison, with the speeds of sound from Voigt's averages of VASP's r²SCAN+rVV10 elastic constants. For those a learned potential proposed how the ions follow a strain.", "known_error": "For about 75 oxides and nitrides, the value at 300 K was a median 1.0 times the measured one, and 0.7 to 1.6 for eight in ten. Such cells' Young's moduli average about a fifth under the measured ones, so the speeds are probably a tenth low.", "longitudinal_and_transverse_speeds_km_per_s": [3.79, 2.23], "at_300_k_w_per_m_k": 0.71, "at_high_temperature_w_per_m_k": 0.76}, "thermodynamics": {"method": "Our harmonic sums over the same r²SCAN+rVV10 modes of our DFT code, at constant volume.", "known_error": "They weren't checked against measurements. They leave out anharmonicity, expansion, the glass transition and the configurational entropy.", "heat_capacity_j_per_g_k": {"100 K": 0.199, "150 K": 0.286, "200 K": 0.353, "250 K": 0.405, "300 K": 0.446, "400 K": 0.504, "500 K": 0.539, "600 K": 0.562}, "vibrational_entropy_at_300_k_j_per_k_and_mole_of_atoms": 20.1, "zero_point_energy_mev_per_atom": 77.3}, "vibrations": {"method": "Our sums over the same harmonic r²SCAN+rVV10 modes and Allen–Feldman diffusivities of our DFT code, with the cells pooled. A participation ratio is 1 where all atoms share a mode's energy equally.", "known_error": "They weren't checked against measurements. In four cells of various glasses, VASP's wavenumbers agreed within about 5 cm⁻¹ (root mean square). So small a cell describes the lowest band poorly, and overstates a localised mode's participation ratio.", "columns": ["per cent of the modes", "their mean diffusivity in mm²/s", "per cent of the conductivity at 300 K", "their mean participation ratio at Γ", "per cent of the infrared intensity at Γ, by the Born charges of every cell"], "by_wavenumber_per_cm": {"0 to 100": [12.3, 0.491, 29.8, 0.27, 1.2], "100 to 200": [16.4, 0.326, 25.4, 0.39, 4.3], "200 to 300": [15.6, 0.269, 18.5, 0.4, 8.7], "300 to 400": [12.7, 0.235, 11.8, 0.34, 10.1], "400 to 500": [9.7, 0.172, 5.7, 0.24, 8.9], "500 to 600": [7.6, 0.119, 2.6, 0.17, 9.8], "600 to 700": [6.5, 0.169, 2.5, 0.15, 12.6], "700 to 800": [5.7, 0.143, 1.5, 0.13, 8.2], "800 to 900": [3.3, 0.104, 0.5, 0.09, 9.7], "900 to 1000": [5.8, 0.2, 1.3, 0.12, 16.1], "1000 to 1100": [3.0, 0.152, 0.4, 0.09, 7.3], "1100 to 1200": [1.4, 0.072, 0.1, 0.04, 3.1]}}, "dielectric_response": {"method": "Perturbation theory in r²SCAN+rVV10 by our DFT code, on a shifted 2×2×2 mesh, with the ions' part from the harmonic modes at Γ. One soft mode can dominate that part in a cell, so these are medians over every cell.", "known_error": "These weren't themselves checked against measurements. In 356 oxide cells both constants were a median 2% above those of a method in VASP, whose static constant erred by about 25% against measured oxides. That one was 1.6 to 1.8 times too high for five of nine films with much La or Zr, and only 0.4 to 0.6 of the four highest measured constants, those of Nb₂O₅, SrTa₂O₆, LaLuO₃ and a bismuth borate.", "electronic_dielectric_constant": 3.66, "static_dielectric_constant": 14.0, "mean_born_charges_e": {"O": -2.02, "Si": 3.72, "Te": 4.2, "Ti": 4.49}}, "run_times": ["r²SCAN+rVV10 relaxation, perturbation theory with a field and Allen–Feldman sums in our DFT code, 6 runs (99 to 102 atoms): 476 to 730 s each on 16 vCPUs (AMD EPYC)."]}